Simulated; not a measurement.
{"formula": "Ba2AcPaAs4", "space_group": "P2/m", "property": "orbital make-up of the electronic states", "method": {"name": "r²SCAN+rVV10, with Löwdin's projections of the states", "program": "our DFT code", "known_error": "In our tests on 61 crystals, our DFT code and VASP agreed within 0.05 eV on a centre and 1 point on a share nine times in ten, but another choice of orbitals often changes a share by 10 to 60% of itself, and typically moves a centre by 0.1 eV, or by 0.3 for an early metal's d and 0.7 for a metal's p."}, "notes": ["Our DFT code projects the states on free atoms' orbitals, made orthogonal by Löwdin's method, and our own script averages over energy, so counts and shares are approximate.", "A shell's centre is the mean energy of the middle 80% of its filled states, over all its element's atoms, and its marks are the means around their 10% and 90% points. Its count includes its share of the bonds, so a formally empty shell has one too.", "Energies are from the valence-band top, and states are counted down to −12 eV, or −17 for Ba 5p, Ac 6d, Pa 6d, As 4s and As 4p. A shell may have gaps between its marks, so its centre is a mean and needn't be a level. Weight in a distant band can pull a mark far out, and the centre too.", "In reality the 5f states of Pa are much changed by spin–orbit coupling and by correlation, which are left out, so their figures are only a rough guide.", "The shares of the highest filled and the lowest empty state are means over any states that are degenerate with them. Those within 0.3 eV can differ, since a flatter band nearby can outweigh that state.", "The rest of the states lies in shells that aren't named, such as most elements' outer s, or in no orbital, as between the atoms. Most metals' empty p shells aren't projected on, so their neighbours' counts and shares take in part of that weight.", "The empty d shell of Ba is projected on for the shares, and not for the counts.", "The d shells of Ba, Ac and Pa are wide enough to take in part of the neighbours' states, so their weight in the filled states can be too high.", "The f shell of Ac is empty in the free atom, so its count is mixed in from other states, and its weight in the filled states depends much on the projection.", "These states are calculated without spin–orbit coupling, which would split Ba 5p.", "The remaining notes are on the crystal's structure and ground state.", "Few compounds of Pa have been made, so a missing competing phase is likelier than usual.", "The ground state's two gaps alone don't show whether spin–orbit coupling has inverted the bands."], "caution": "The crystal's structure or ground state is in some doubt; see the notes after the results.", "values": {"filled_shells": {"Ba 5p": {"electrons_per_atom": 6.0, "centre_eV": -13.15, "lower_mark_eV": -13.6, "upper_mark_eV": -12.1}, "Ac 6d": {"electrons_per_atom": 2.0, "centre_eV": null, "lower_mark_eV": null, "upper_mark_eV": -0.9}, "Ac 5f": {"electrons_per_atom": 0.4, "centre_eV": -2.48, "lower_mark_eV": -9.3, "upper_mark_eV": -0.5}, "Pa 6d": {"electrons_per_atom": 2.8, "centre_eV": null, "lower_mark_eV": null, "upper_mark_eV": -1.2}, "Pa 5f": {"electrons_per_atom": 1.6, "centre_eV": -0.98, "lower_mark_eV": -2.3, "upper_mark_eV": -0.5}, "As 4s": {"electrons_per_atom": 1.6, "centre_eV": -9.47, "lower_mark_eV": -10.6, "upper_mark_eV": -8.8}, "As 4p": {"electrons_per_atom": 4.1, "centre_eV": -1.53, "lower_mark_eV": -2.8, "upper_mark_eV": -0.6}}, "shares_within_0.3_eV_of_the_valence_band_top_percent": {"As 4p": 70, "Ba 5d": 10, "Pa 5f": 7, "Ac 5f": 6, "Ac 6d": 2, "Pa 6d": 1, "the rest": 4}, "shares_within_0.3_eV_of_the_conduction_band_bottom_percent": {"Ba 5d": 42, "Pa 6d": 19, "Pa 5f": 16, "Ac 6d": 15, "As 4p": 4, "Ac 5f": 1, "the rest": 3}, "shares_of_the_highest_filled_state_percent": {"As 4p": 77, "Ba 5d": 12, "Ac 5f": 7, "the rest": 4}, "shares_of_the_lowest_empty_state_percent": {"Ba 5d": 50, "Pa 6d": 29, "Ac 6d": 16, "As 4p": 2, "the rest": 3}}, "structure": {"cell": {"a": 7.715, "b": 4.45, "c": 7.921, "beta": 108.87}, "sites": [["Ba", "1a", 0, 0, 0], ["Ba", "1e", 0.5, 0.5, 0], ["Ac", "1f", 0, 0.5, 0.5], ["Pa", "1g", 0.5, 0, 0.5], ["As", "2m", 0.2668, 0, 0.716], ["As", "2n", 0.2853, 0.5, 0.2923]], "relaxed_in": "r²SCAN+rVV10", "starting_structure": "a calculated one from the Alexandria database"}, "ground_state": {"method": "r²SCAN+rVV10", "program": "our DFT code", "energy_above_hull_meV_per_atom": 18, "magnetic_order": "none"}, "notes_on_the_results": {"notes": ["Part of Ac 6d lies far down, among the s bands, which pull its lower mark down to −9.6 eV, and can pull its centre too, which comes out at −2.73 eV, so neither is given as a value.", "Part of Pa 6d lies far down, among the s bands, which pull its lower mark down to −9.6 eV, and can pull its centre too, which comes out at −2.95 eV, so neither is given as a value.", "The highest energy at which Ba 5p holds most of the states is −12.50 eV, and the next band begins 2.00 eV above that.", "The remaining notes are on the crystal's structure and ground state.", "In r²SCAN+rVV10, a gap as narrow as this crystal's is often half the real one, or less."]}, "run_times": {"this_property": ["Our DFT code, r²SCAN+rVV10 single point with density of states, 2 runs (8 atoms, 112 k-points, 832-point k-mesh for the density of states): 54 to 61 s each on 16 vCPUs (Intel Xeon).", "Of these, the runs added for the analysis of the shells (methods run: r²SCAN+rVV10) used 16 vCPU-minutes.", "Of these, the runs added for the analysis of the band edges (methods run: r²SCAN+rVV10) used 14 vCPU-minutes.", "A calculation may also rest on runs that weren't added for it."]}}